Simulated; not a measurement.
{"material": "HfO2 with Al on 12.5% of the cation sites, Ti on 6.25% of the cation sites and compensating vacancies on 3.12% of the O sites, stress-free", "wanted": "its permittivity, stiffness and piezoelectric constants", "series": ["Fluorite oxides with 4 Al on cation sites, 2 Ti on cation sites and 2 anion vacancies, in a cell of 32 formula units, stress-free: the host changes", "HfO2 with 4 Al on cation sites, 2 X on cation sites and 2 anion vacancies, in a cell of 32 formula units, stress-free: the element X changes", "HfO2 with 2n Al on cation sites, n Ti on cation sites and n anion vacancies, in a cell of 32 formula units, stress-free: the number n changes", "HfO2 with 4 X on cation sites, 2 Ti on cation sites and 2 anion vacancies, in a cell of 32 formula units, stress-free: the element X changes"], "method": "Plane-wave PAW DFT in our DFT code, at 0 K, in a neutral periodic cell of 32 formula units, Hf26Al4Ti2O62, with a smooth cutoff centred at 570 eV (510 in HSE06). Structures were searched with the learned potential PET-MAD, and relaxed on the forces of r²SCAN+rVV10. The cations are in one fixed quasi-random arrangement. Vacancies and guest anions are on the lowest sites that a search of each stress-free phase found. The search for the tetragonal phase leans against forms in which Hf and Zr lose their eighth bond, so such a form can lie lower. The cell's edges are relaxed and its angles held, but for the monoclinic one. Values in r²SCAN, PBEsol, LDA and HSE06 are each relaxed again in that functional, on its own lattice. Gaps are between the last filled and the first empty level on four k-points that include Γ, after a search for lower electronic states. Optical permittivities and Born charges are by perturbation theory, on k-points that our DFT code refines. The ions' harmonic response, the stiffness and the Berry phases are by finite differences on the k-point (¼, ¼, ¼), and in HSE06 on those four points.", "definitions": "Permittivities are relative and at fixed strain, stiffnesses are at fixed field, and piezoelectric constants are the proper ones. All are those of one domain, with no part from moving walls, hopping defects or a change of phase. Axes 1, 2 and 3 are x, y and z, which lie along or near each cell's a, b and c. In the polar phase a is the long axis, and c points along the polarisation as counted from the fluorite structure. The tetragonal phase has a cell like the fluorite's, and its fourfold axis is that of its largest shift, which is usually a. d33f is along c, with the plane across it clamped. A mean is a third of the trace. The effective polar frequency is that at which one vibration with all the Born charges' strength would give the ions' part of the permittivity. The shifts are means along axis 3, for a field or a strain along it, and linearity is tested only there. Coordinations are Hoppe's effective ones.", "known_errors": ["Mean errors of r²SCAN+rVV10 against measurements at room temperature, with marks that were set beforehand: monoclinic and polar fluorites' static permittivity, 17% on 4 values (mark 25%); bulk yttria-stabilised zirconia's static permittivity, 21% on 4 values (mark 20%) and 44% on 1 change with doping, which misses; doped tetragonal and cubic films' static permittivity, 41% on 6 values (mark 25%), which misses; yttria-stabilised zirconia's optical permittivity, 9% on 1 value (mark 10%).", "For HfO2 and its alloys alone, the sizes were off by these amounts: static permittivity −31 to +145% (8 values).", "For ZrO2 and its alloys alone, the sizes were off by these amounts: static permittivity −11 to +27% (6 values); optical permittivity +9% (1 value).", "Laboratories differ by up to about half on these permittivities. Stiffnesses, piezoelectric constants, strained films and uncompensated vacancies weren't checked against measurements.", "Against denser k-meshes, in one or two doped cells, the semilocal permittivities, stiffnesses and e33 moved by 0.2% at most, and the shears' e by under 2%, but the one k-point splits tetragonal HfO2's two equal principal values by up to 6%.", "In 16 polar cells VASP, along our DFT code's patterns of shifts, differed on average by 2.9% in the ions' part of ε33, 3.7% in e33 and 0.6% in C33.", "In 3 doped hafnias, the standard deviation between two or three quasi-random arrangements was 0 to 2% in the monoclinic phase's mean static permittivity, 1 to 5% in the polar one's, 18 to 39% in the tetragonal one's and 7 to 43% in e33.", "In 5 doped zirconias, the standard deviation between two or three quasi-random arrangements was 0 to 1% in the monoclinic phase's mean static permittivity, 1 to 10% in the polar one's, 2 to 7% in the tetragonal one's and 3 to 32% in e33."], "doubts": ["Some of these results are doubtful; see the notes after them."], "phases": {"polar orthorhombic (Pca2₁)": {"mean_static_permittivity": {"r²SCAN+rVV10": 26.8, "r²SCAN": 28.4, "PBEsol": 27.9, "LDA": 27.1, "HSE06": 30.3}, "static_permittivity_11_22_33": {"r²SCAN+rVV10": [19.3, 25.7, 35.3], "r²SCAN": [19.8, 27.8, 37.5], "PBEsol": [20.4, 27.5, 35.7], "LDA": [19.6, 25.9, 35.7], "HSE06": [19.6, 29.7, 41.7]}, "mean_optical_permittivity": {"r²SCAN+rVV10": 4.62, "r²SCAN": 4.58, "PBEsol": 5.02, "LDA": 5.06, "HSE06": 4.28}, "e33_C_per_m2": {"r²SCAN+rVV10": -2.28, "r²SCAN": -2.09, "PBEsol": -2.31, "LDA": -2.84, "HSE06": -2.16}, "e31_C_per_m2": {"r²SCAN+rVV10": -2.15, "r²SCAN": -2.38, "PBEsol": -2.2, "LDA": -2.36, "HSE06": -2.63}, "e32_C_per_m2": {"r²SCAN+rVV10": -1.83, "r²SCAN": -1.57, "PBEsol": -1.83, "LDA": -2.42, "HSE06": -1.46}, "e15_C_per_m2": {"r²SCAN+rVV10": -0.28, "r²SCAN": -0.36, "PBEsol": -0.28, "LDA": -0.18, "HSE06": -0.35}, "e24_C_per_m2": {"r²SCAN+rVV10": 0.67, "r²SCAN": 0.77, "PBEsol": 0.64, "LDA": 0.61, "HSE06": 0.88}, "d33_pm_per_V": {"r²SCAN+rVV10": -5.4, "r²SCAN": -5.0, "PBEsol": -5.7, "LDA": -6.9, "HSE06": -5.6}, "d31_pm_per_V": {"r²SCAN+rVV10": -5.1, "r²SCAN": -8.2, "PBEsol": -5.5, "LDA": -4.0, "HSE06": -10.7}, "d32_pm_per_V": {"r²SCAN+rVV10": -1.6, "r²SCAN": -0.1, "PBEsol": -1.6, "LDA": -3.7, "HSE06": 1.0}, "d15_pm_per_V": {"r²SCAN+rVV10": -7.8, "r²SCAN": -14.9, "PBEsol": -8.6, "LDA": -3.6, "HSE06": -24.5}, "d24_pm_per_V": {"r²SCAN+rVV10": 9.2, "r²SCAN": 11.1, "PBEsol": 9.5, "LDA": 8.6, "HSE06": 12.6}, "d33f_pm_per_V": {"r²SCAN+rVV10": -6.51, "r²SCAN": -5.84, "PBEsol": -6.96, "LDA": -8.65, "HSE06": -5.6}, "C11_C22_C33_GPa": {"r²SCAN+rVV10": [265, 378, 359], "r²SCAN": [232, 371, 348], "PBEsol": [253, 359, 339], "LDA": [300, 377, 357], "HSE06": [206, 368, 338]}, "C23_C13_C12_GPa": {"r²SCAN+rVV10": [124, 65, 119], "r²SCAN": [124, 51, 111], "PBEsol": [117, 62, 112], "LDA": [119, 76, 124], "HSE06": [120, 35, 101]}, "C44_C55_C66_GPa": {"r²SCAN+rVV10": [70, 37, 86], "r²SCAN": [70, 27, 79], "PBEsol": [65, 35, 80], "LDA": [67, 46, 93], "HSE06": [70, 18, 75]}, "Hill_bulk_and_shear_moduli_GPa": {"r²SCAN+rVV10": [174, 77], "r²SCAN": [158, 68], "PBEsol": [165, 72], "LDA": [183, 82], "HSE06": [138, 60]}, "gap_eV": {"r²SCAN+rVV10": 3.22, "r²SCAN": 3.27, "PBEsol": 2.83, "LDA": 2.75, "HSE06": 4.69}, "lattice_constants_A": {"r²SCAN+rVV10": [5.214, 4.954, 5.022], "r²SCAN": [5.245, 4.962, 5.04], "PBEsol": [5.208, 4.958, 5.02], "LDA": [5.142, 4.92, 4.97], "HSE06": [5.254, 4.961, 5.046]}, "what_explains_them_in_r²SCAN+rVV10": {"volume_per_cation_site_A3": 32.43, "density_g_per_cm3": 9.338, "by_element": {"Al": {"coordination": 5.0, "bond_A": 1.888, "bader_charge_e": 2.59, "mean_born_charge_e": 3.34, "shift_against_O_pm_per_MV_per_cm": 0.74, "shift_against_O_pm_per_percent_of_strain": -1.05}, "Hf": {"coordination": 6.3, "bond_A": 2.111, "bader_charge_e": 2.72, "mean_born_charge_e": 5.13, "shift_against_O_pm_per_MV_per_cm": 1.42, "shift_against_O_pm_per_percent_of_strain": -1.35}, "Ti": {"coordination": 4.9, "bond_A": 1.942, "bader_charge_e": 2.34, "mean_born_charge_e": 5.1, "shift_against_O_pm_per_MV_per_cm": 1.83, "shift_against_O_pm_per_percent_of_strain": -2.98}, "O": {"coordination": 3.1, "bond_A": 2.064, "bader_charge_e": -1.38, "mean_born_charge_e": -2.53}}, "largest_shear_stress_that_the_held_shape_leaves_GPa": 2.1, "anions'_mean_polar_shift_A": 0.165, "vacancies'_and_guest_anions'_sites": [{"what": "anion vacancy", "bonded_sites": ["Al", "Al", "Hf"], "nearest_dopant_A": 2.1, "nearest_vacancy_A": 3.1}, {"what": "anion vacancy", "bonded_sites": ["Al", "Al", "Hf", "Hf"], "nearest_dopant_A": 2.2, "nearest_vacancy_A": 3.1}], "effective_polar_frequency_per_cm": 269, "ions'_part_of_the_permittivity_33": {"linear": 30.6, "between fields of ±1 MV/cm": 31.2}, "with_the_ions_clamped": {"e33_C_per_m2": 0.45, "C33_GPa": 456}, "ions'_part_of_e33_C_per_m2": {"linear": -2.72, "between strains of ±0.5%": -2.74}}}, "tetragonal (P4₂/nmc)": {"mean_static_permittivity": {"r²SCAN+rVV10": 25.9, "r²SCAN": 27.1, "PBEsol": 28.2, "LDA": 25.8, "HSE06": 26.6}, "static_permittivity's_principal_values": {"r²SCAN+rVV10": [18.9, 28.2, 30.7], "r²SCAN": [19.3, 28.8, 33.1], "PBEsol": [20.0, 30.5, 34.2], "LDA": [19.7, 26.8, 30.9], "HSE06": [19.1, 27.7, 33.1]}, "mean_optical_permittivity": {"r²SCAN+rVV10": 4.6, "r²SCAN": 4.56, "PBEsol": 4.99, "LDA": 5.03, "HSE06": 4.28}, "Hill_bulk_and_shear_moduli_GPa": {"r²SCAN+rVV10": [187, 74]}, "gap_eV": {"r²SCAN+rVV10": 3.43, "r²SCAN": 3.44, "PBEsol": 3.03, "LDA": 3.04, "HSE06": 4.82}, "lattice_constants_A": {"r²SCAN+rVV10": [5.154, 5.014, 5.02], "r²SCAN": [5.18, 5.026, 5.032], "PBEsol": [5.148, 5.014, 5.022], "LDA": [5.082, 4.97, 4.981], "HSE06": [5.18, 5.026, 5.034]}, "share_of_Hf_and_Zr_with_eight_bonds_of_those_that_vacancies_allow": {"r²SCAN+rVV10": 0.41, "r²SCAN": 0.31, "PBEsol": 0.36, "LDA": 0.41, "HSE06": 0.36}, "what_explains_them_in_r²SCAN+rVV10": {"volume_per_cation_site_A3": 32.43, "density_g_per_cm3": 9.338, "by_element": {"Al": {"coordination": 4.6, "bond_A": 1.828, "bader_charge_e": 2.58, "mean_born_charge_e": 3.09, "shift_against_O_pm_per_MV_per_cm": 0.65}, "Hf": {"coordination": 6.5, "bond_A": 2.123, "bader_charge_e": 2.73, "mean_born_charge_e": 5.16, "shift_against_O_pm_per_MV_per_cm": 1.03}, "Ti": {"coordination": 4.8, "bond_A": 1.927, "bader_charge_e": 2.34, "mean_born_charge_e": 4.93, "shift_against_O_pm_per_MV_per_cm": 0.91}, "O": {"coordination": 3.0, "bond_A": 2.058, "bader_charge_e": -1.39, "mean_born_charge_e": -2.52}}, "largest_shear_stress_that_the_held_shape_leaves_GPa": 1.3, "anions'_mean_tetragonal_shift_along_a_b_c_A": [0.33, 0.02, 0.05], "vacancies'_and_guest_anions'_sites": [{"what": "anion vacancy", "bonded_sites": ["Al", "Hf", "Hf", "Hf"], "nearest_dopant_A": 2.0, "nearest_vacancy_A": 6.4}, {"what": "anion vacancy", "bonded_sites": ["Al", "Al", "Hf", "Hf"], "nearest_dopant_A": 2.0, "nearest_vacancy_A": 6.4}], "effective_polar_frequency_per_cm": 271, "ions'_part_of_the_permittivity_33": {"linear": 24.3, "between fields of ±1 MV/cm": 24.4}}}, "monoclinic (P2₁/c)": {"mean_static_permittivity": {"r²SCAN+rVV10": 17.5, "r²SCAN": 18.0, "PBEsol": 18.3, "LDA": 17.4, "HSE06": 17.6}, "static_permittivity's_principal_values": {"r²SCAN+rVV10": [15.1, 17.9, 19.7], "r²SCAN": [15.5, 18.3, 20.1], "PBEsol": [15.9, 18.7, 20.3], "LDA": [15.1, 17.8, 19.4], "HSE06": [15.3, 18.0, 19.4]}, "mean_optical_permittivity": {"r²SCAN+rVV10": 4.49, "r²SCAN": 4.46, "PBEsol": 4.86, "LDA": 4.88, "HSE06": 4.18}, "Hill_bulk_and_shear_moduli_GPa": {"r²SCAN+rVV10": [208, 94]}, "gap_eV": {"r²SCAN+rVV10": 3.3, "r²SCAN": 3.3, "PBEsol": 2.92, "LDA": 2.92, "HSE06": 4.69}, "lattice_constants_A": {"r²SCAN+rVV10": [5.251, 5.055, 5.083], "r²SCAN": [5.267, 5.069, 5.092], "PBEsol": [5.248, 5.055, 5.089], "LDA": [5.198, 5.01, 5.049], "HSE06": [5.268, 5.076, 5.091]}, "what_explains_them_in_r²SCAN+rVV10": {"angles_deg": [90.0, 90.0, 99.0], "volume_per_cation_site_A3": 33.31, "density_g_per_cm3": 9.091, "by_element": {"Al": {"coordination": 5.0, "bond_A": 1.893, "bader_charge_e": 2.59, "mean_born_charge_e": 3.3, "shift_against_O_pm_per_MV_per_cm": 0.62}, "Hf": {"coordination": 6.4, "bond_A": 2.11, "bader_charge_e": 2.71, "mean_born_charge_e": 5.06, "shift_against_O_pm_per_MV_per_cm": 0.5}, "Ti": {"coordination": 5.5, "bond_A": 1.964, "bader_charge_e": 2.35, "mean_born_charge_e": 5.02, "shift_against_O_pm_per_MV_per_cm": 0.73}, "O": {"coordination": 3.2, "bond_A": 2.07, "bader_charge_e": -1.38, "mean_born_charge_e": -2.5}}, "largest_shear_stress_that_the_held_shape_leaves_GPa": 1.4, "vacancies'_and_guest_anions'_sites": [{"what": "anion vacancy", "bonded_sites": ["Al", "Hf", "Hf"], "nearest_dopant_A": 2.1, "nearest_vacancy_A": 5.5}, {"what": "anion vacancy", "bonded_sites": ["Al", "Hf", "Hf"], "nearest_dopant_A": 2.0, "nearest_vacancy_A": 5.5}], "effective_polar_frequency_per_cm": 345, "ions'_part_of_the_permittivity_33": {"linear": 13.5, "between fields of ±1 MV/cm": 13.5}}}}, "changes": {"from": "HfO2, stress-free", "the polar phase's mean static permittivity": {"r²SCAN+rVV10": 5.9, "r²SCAN": 6.8, "PBEsol": 5.6, "LDA": 6.0, "HSE06": 9.5, "methods_agree_on_the_sign": "yes"}, "the polar phase's e33, in C/m²": {"r²SCAN+rVV10": -0.88, "r²SCAN": -0.82, "PBEsol": -0.97, "LDA": -1.37, "HSE06": -0.86, "methods_agree_on_the_sign": "yes"}, "the polar phase's d33 with its plane clamped, in pm/V": {"r²SCAN+rVV10": -3.09, "r²SCAN": -2.74, "PBEsol": -3.54, "LDA": -5.01, "HSE06": -2.49, "methods_agree_on_the_sign": "yes"}, "the tetragonal phase's mean static permittivity": {"r²SCAN+rVV10": -53.7, "r²SCAN": -95.0, "PBEsol": -57.2, "LDA": -30.4, "HSE06": -54.7, "methods_agree_on_the_sign": "yes"}, "the monoclinic phase's mean static permittivity": {"r²SCAN+rVV10": 0.2, "r²SCAN": 0.4, "PBEsol": 0.1, "LDA": -0.1, "HSE06": 0.6, "methods_agree_on_the_sign": "too close to tell"}}, "r²SCAN+rVV10_structure_of_the_polar_phase": {"cell_A": [[10.428, 0.0, 0.0], [0.0, 9.908, 0.0], [0.0, 0.0, 10.044]], "fractional_positions": {"Al": "0.9645 0.0033 0.9931; 0.5021 0.4927 0.4728; 0.5435 0.2415 0.2458; 0.2354 0.4922 0.7868", "Hf": "0.9788 0.9988 0.5121; 0.0110 0.7694 0.7714; 0.0192 0.7708 0.2601; 0.9832 0.4996 0.0041; 0.0020 0.5037 0.5042; 0.0085 0.2571 0.7536; 0.0199 0.2503 0.2489; 0.7545 0.9874 0.7527; 0.7714 0.9894 0.2390; 0.7249 0.7325 0.9737; 0.7349 0.7558 0.4978; 0.7719 0.4869 0.2558; 0.7317 0.2558 0.9969; 0.7382 0.2613 0.4990; 0.4976 0.9877 0.9910; 0.4917 0.9951 0.4972; 0.5186 0.7485 0.2492; 0.4812 0.4635 0.0292; 0.5094 0.2707 0.7384; 0.2717 0.9966 0.7591; 0.2832 0.0042 0.2498; 0.2362 0.7652 0.0066; 0.2276 0.7820 0.5097; 0.2457 0.5135 0.2366; 0.2262 0.2440 0.9993; 0.2379 0.2623 0.5077", "Ti": "0.7744 0.4937 0.7382; 0.5026 0.7244 0.7212", "O": "0.8529 0.8653 0.8859; 0.8828 0.8549 0.6323; 0.8642 0.8586 0.3801; 0.9214 0.8819 0.1302; 0.9033 0.6117 0.8452; 0.8236 0.5954 0.5844; 0.9309 0.5996 0.3394; 0.8240 0.6013 0.0903; 0.8499 0.3661 0.8665; 0.9003 0.3700 0.6240; 0.8756 0.3565 0.3766; 0.8907 0.3575 0.1218; 0.9266 0.0931 0.8299; 0.8214 0.1000 0.5863; 0.9346 0.0920 0.3325; 0.8211 0.0936 0.0684; 0.6016 0.8702 0.8577; 0.6338 0.8869 0.6142; 0.6154 0.8926 0.3635; 0.6545 0.8730 0.1120; 0.6567 0.6293 0.8046; 0.5552 0.6447 0.5577; 0.6786 0.6488 0.3282; 0.5686 0.6378 0.0740; 0.5924 0.3791 0.8887; 0.6553 0.3891 0.6428; 0.6097 0.3870 0.3825; 0.6398 0.3799 0.1377; 0.6683 0.1487 0.8312; 0.5769 0.1561 0.5799; 0.6900 0.1589 0.3226; 0.5723 0.1473 0.0879; 0.3555 0.8588 0.8793; 0.3849 0.8523 0.6265; 0.3686 0.8603 0.3759; 0.4073 0.8596 0.1243; 0.3812 0.6029 0.7490; 0.4192 0.5770 0.3359; 0.3270 0.5924 0.0704; 0.3466 0.3767 0.8787; 0.4046 0.3713 0.5624; 0.3922 0.3507 0.1724; 0.4291 0.1054 0.8275; 0.3250 0.0949 0.5811; 0.4414 0.1164 0.3327; 0.3242 0.0867 0.0680; 0.0993 0.8958 0.9076; 0.1287 0.9064 0.6463; 0.1181 0.9036 0.3963; 0.1685 0.8680 0.1602; 0.1556 0.6417 0.8563; 0.0834 0.6632 0.6002; 0.1779 0.6560 0.3610; 0.0878 0.6316 0.1179; 0.0992 0.3894 0.8803; 0.1609 0.4072 0.6414; 0.1303 0.3965 0.3796; 0.1390 0.3799 0.1249; 0.1771 0.1593 0.8217; 0.0723 0.1698 0.5738; 0.1903 0.1648 0.3268; 0.0673 0.1375 0.0752"}}, "notes_on_the_results": {"doubts": ["In r²SCAN+rVV10, r²SCAN, PBEsol and HSE06 the polar cell lies 25 to 32% of the way from the pure phase to the tetragonal phase, so its piezoelectric constants can be far from an undistorted one's.", "The polar phase's softest strain has a modulus of 35 GPa in r²SCAN+rVV10, 24 GPa in r²SCAN, 32 GPa in PBEsol, 44 GPa in LDA and 15 GPa in HSE06, so the constants d that involve it are uncertain.", "In every method the tetragonal cell has distorted with the cell's own period, and only 31 to 41% of the Hf and Zr that could have eight bonds keep them. That can halve its permittivity."]}, "run_times": ["one phase's search with PET-MAD, and its r²SCAN+rVV10 relaxations in our DFT code, 6 runs (94 atoms): 799 to 3,376 s each on 8 vCPUs (AMD EPYC).", "r²SCAN+rVV10 relaxations and responses to fields and strains, for 3 phases, in our DFT code (94 atoms): 9,467 s on 16 vCPUs (Intel Xeon).", "the phases relaxed again in r²SCAN, in our DFT code, with steps from PET-MAD (94 atoms): 312 s on 8 vCPUs (Intel Xeon).", "r²SCAN relaxations and responses to fields and strains, for 3 phases, in our DFT code (94 atoms): 8,180 s on 16 vCPUs (Intel Xeon).", "the phases relaxed again in PBEsol, in our DFT code, with steps from PET-MAD (94 atoms): 210 s on 8 vCPUs (Intel Xeon).", "PBEsol relaxations and responses to fields and strains, for 3 phases, in our DFT code (94 atoms): 3,646 s on 16 vCPUs (Intel Xeon).", "the phases relaxed again in LDA, in our DFT code, with steps from PET-MAD (94 atoms): 181 s on 8 vCPUs (Intel Xeon).", "LDA relaxations and responses to fields and strains, for 3 phases, in our DFT code (94 atoms): 3,803 s on 16 vCPUs (Intel Xeon).", "HSE06 relaxations and responses to fields and strains, for 3 phases, in our DFT code (94 atoms): 502 s on one H100."]}